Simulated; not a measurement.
{"formula": "Bi2Te2S", "space_group": "P2_1/m", "property": "phonon spectrum", "method": {"name": "harmonic phonons by finite displacements in r²SCAN+rVV10", "program": "The DFT code for the forces and phonopy 4.13 for the interpolation, with our own scripts for the force constants and sums", "known_error": "In our tests of r²SCAN on insulators without moments, the highest optical frequency at Γ, without any longitudinal shift, was typically 1.3% from the measured one (91 crystals) and the entropy at 298 K 1.2% (62), with nine in ten within about 6 and 4%, but one soft polar mode was 30% too low."}, "notes": ["The force constants are from frozen waves at 8 distinct wavevectors, on a superlattice that is at least 8 Å across. One further wave was calculated apart, and the interpolation doesn't use it.", "The LO–TO splitting is from Born charges and ε∞ found by perturbation theory with r²SCAN.", "The optical frequencies at Γ are without the shift of the longitudinal modes.", "The sums over the modes are given whether or not the crystal survives to each temperature, and leave out anharmonicity and thermal expansion.", "An instability between the calculated wavevectors could be missed, as could a weak one to a uniform strain.", "The Debye temperature is that of a Debye spectrum with the same mean frequency, and can lie far from the usual one, which rests on the sound waves.", "The dispersion's lines are in the reciprocal axes of the conventional cell, and run from Γ up to the wave that doubles the primitive cell. A point with * is interpolated, which is least sure for the lowest branches, and can make a real mode imaginary. At ζ = 0 the longitudinal modes have their shift for that direction. On a superlattice under 10 Å across, a low mode with * can be off by half or more, as one was in our test of HfVGe. Here the interpolation may well make the lowest modes too soft.", "Wavevectors q are in the reciprocal axes of the conventional cell.", "The vibrations are calculated without spin–orbit coupling, which can shift them with such heavy atoms.", "The remaining notes are on the crystal's structure and ground state.", "The ground state's two gaps alone don't show whether spin–orbit coupling has inverted the bands.", "Without spin–orbit coupling, the gap in r²SCAN+rVV10 of a compound of Pb, Bi or Po can be far wider than the real one, as it is in PbTe and Bi₂Te₃.", "With spin–orbit coupling a gap in r²SCAN+rVV10 is usually too narrow, unless the bands are inverted, so it needn't be nearer the real one than the gap without."], "caution": "Some of these results are doubtful; see the notes after them.", "structure": {"cell": {"a": 6.237, "b": 4.355, "c": 12.187, "beta": 101.94}, "sites": [["Bi", "2e", 0.0998, 0.25, 0.1448], ["Bi", "2e", 0.2817, 0.25, 0.5925], ["Te", "2e", 0.6317, 0.25, 0.2312], ["Te", "2e", 0.8039, 0.25, 0.6124], ["S", "2e", 0.7722, 0.25, 0.9571]], "relaxed_in": "r²SCAN+rVV10", "starting_structure": "a calculated one from the Alexandria database"}, "values": {"has_imaginary_modes": false, "highest_frequency_cm-1": 262, "optical_frequencies_at_gamma_cm-1": [23, 26, 27, 34, 39, 43, 44, 48, 52, 54, 55, 68, 85, 87, 91, 95, 97, 98, 103, 125, 131, 174, 201, 208, 215, 235, 240], "highest_longitudinal_frequency_at_gamma_cm-1": 262, "frequencies_at_zone_boundary_cm-1": {"q = (1/2, 0, 1/2)": [12, 26, 28, 36, 36, 39, 55, 56, 57, 62, 64, 76, 79, 88, 91, 92, 97, 100, 102, 107, 122, 123, 132, 138, 177, 204, 206, 214, 236, 238], "q = (0, 0, 1/2)": [16, 16, 16, 22, 27, 33, 35, 37, 41, 47, 49, 53, 54, 56, 67, 85, 88, 94, 95, 98, 101, 105, 133, 141, 174, 205, 208, 214, 235, 261], "q = (1/2, 0, 0)": [23, 24, 28, 31, 34, 42, 53, 54, 57, 65, 65, 76, 80, 89, 90, 92, 100, 100, 103, 105, 119, 125, 135, 137, 178, 206, 207, 214, 235, 237], "q = (0, 1/2, 1/2)": [30, 30, 33, 33, 36, 36, 46, 46, 58, 58, 68, 68, 70, 70, 78, 78, 84, 84, 86, 86, 107, 107, 120, 120, 192, 192, 199, 199, 248, 248], "q = (0, 1/2, 0)": [31, 31, 32, 32, 35, 35, 44, 44, 58, 58, 69, 69, 71, 71, 80, 80, 84, 84, 86, 86, 107, 107, 118, 118, 192, 192, 199, 199, 248, 248], "q = (1/2, 1/2, 1/2)": [39, 39, 44, 44, 52, 52, 63, 63, 70, 70, 74, 74, 76, 76, 92, 92, 95, 95, 105, 105, 121, 121, 128, 128, 190, 190, 203, 203, 242, 242], "q = (1/2, 1/2, 0)": [41, 41, 46, 46, 49, 49, 62, 62, 71, 71, 74, 74, 79, 79, 91, 91, 94, 94, 105, 105, 120, 120, 127, 127, 190, 190, 203, 203, 243, 243]}, "dispersion_cm-1": {"(ζ, 0, 0)": {"ζ = 0": [0, 0, 0, 24, 26, 27, 34, 39, 44, 44, 52, 54, 55, 68, 85, 87, 90, 95, 97, 98, 103, 112, 129, 131, 174, 205, 208, 215, 235, 241], "ζ = 1/4*": [15, 18, 25, 26, 30, 40, 43, 50, 53, 57, 59, 62, 68, 76, 86, 90, 99, 99, 103, 103, 107, 115, 131, 137, 176, 204, 207, 214, 235, 237], "ζ = 1/2": [23, 24, 28, 31, 34, 42, 53, 54, 57, 65, 65, 76, 80, 89, 90, 92, 100, 100, 103, 105, 119, 125, 135, 137, 178, 206, 207, 214, 235, 237]}, "(0, ζ, 0)": {"ζ = 0": [0, 0, 0, 23, 26, 28, 34, 39, 43, 44, 49, 52, 54, 68, 80, 85, 87, 91, 95, 98, 103, 108, 125, 131, 201, 208, 211, 215, 235, 240], "ζ = 1/4*": [11, 20, 24, 29, 37, 41, 44, 47, 49, 57, 58, 62, 71, 72, 74, 81, 84, 87, 91, 92, 104, 114, 119, 120, 188, 200, 208, 214, 237, 243], "ζ = 1/2": [31, 31, 32, 32, 35, 35, 44, 44, 58, 58, 69, 69, 71, 71, 80, 80, 84, 84, 86, 86, 107, 107, 118, 118, 192, 192, 199, 199, 248, 248]}, "(0, 0, ζ)": {"ζ = 0": [0, 0, 0, 23, 26, 27, 34, 39, 44, 48, 52, 54, 55, 58, 68, 85, 87, 94, 97, 98, 103, 103, 131, 141, 174, 204, 208, 215, 235, 262], "ζ = 1/4*": [9, 10, 19, 21, 24, 28, 34, 39, 44, 47, 53, 54, 55, 55, 68, 85, 87, 94, 97, 98, 102, 104, 132, 141, 174, 204, 208, 214, 235, 261], "ζ = 1/2": [16, 16, 16, 22, 27, 33, 35, 37, 41, 47, 49, 53, 54, 56, 67, 85, 88, 94, 95, 98, 101, 105, 133, 141, 174, 205, 208, 214, 235, 261]}}, "density_of_states": {"bin_width_cm-1": 20, "percent_of_modes": [3, 12, 15, 18, 16, 10, 7, 0, 0, 6, 7, 4, 3]}, "mean_frequency_cm-1": 100, "mean_frequency_by_element_cm-1": {"Bi": 65, "Te": 86, "S": 200}, "debye_temperature_of_the_mean_frequency_K": 193, "widest_gap_cm-1": 33, "branch_groups": [{"branches": 24, "range_cm-1": [0, 141], "kinetic_energy_percent": {"Te": 50, "Bi": 48}}, {"branches": 6, "range_cm-1": [174, 262], "kinetic_energy_percent": {"S": 91}}], "zero_point_energy_meV_per_atom": 18.7, "vibrational_free_energy_meV_per_atom": {"50 K": 16, "100 K": 7, "200 K": -26, "298 K": -71, "600 K": -254, "1000 K": -556}, "vibrational_entropy_J_per_K_mol_atoms": {"50 K": 11.6, "100 K": 23.8, "200 K": 39.2, "298 K": 48.7, "600 K": 65.9, "1000 K": 78.6}, "isochoric_heat_capacity_J_per_K_mol_atoms": {"50 K": 14.3, "100 K": 20.4, "200 K": 23.5, "298 K": 24.3, "600 K": 24.8, "1000 K": 24.9}, "isochoric_specific_heat_at_298_K_J_per_g_K": 0.172, "mean_on_site_force_constant_N_per_m": {"Bi": 73, "Te": 62, "S": 80}, "rms_displacement_along_one_axis_at_298_K_Å": null, "rms_displacement_along_one_axis_at_0_K_Å": null, "rms_displacement_by_axis_at_298_K_Å": null}, "ground_state": {"method": "r²SCAN+rVV10", "program": "dft", "energy_above_hull_meV_per_atom": 95, "magnetic_order": "none"}, "notes_on_the_results": {"notes": ["No mode is imaginary at the wavevectors that were calculated. Between them the interpolation dips to 10i cm⁻¹ in a few modes, which is probably its own error. Calculated directly at q = (0, 1/4, 1/2), where it gave 8i, the lowest mode is 19 cm⁻¹. At its other dips, calculated directly, the lowest mode is 16 cm⁻¹ at q = (1/8, 0, 1/4).", "The zone's boundary is listed only where a wave doubles the cell. The softest mode there has 60% of its kinetic energy on Bi and 31% on Te, and moves the atoms mostly along b. S moves furthest.", "The displacements are unsettled and may be far off, and the sums at 50 to 200 K are less sure than the rest, since they rest on the longest waves, which the interpolation makes too soft.", "The remaining notes are on the crystal's structure and ground state.", "Started from a learned potential's guess instead, DFT relaxes the crystal into another form, with space group P2_1/m and 34.35 Å³ per atom, which is 41 meV per atom lower.", "The crystal lies 95 meV per atom above another structure of this formula, a measured one (COD 9012420) in space group R-3m."]}, "run_times": {"this_property": ["r²SCAN+rVV10 single point, 102 runs: from 9 s (10 atoms, 180 k-points) to 18 min (80 atoms, 24 k-points) on 16 vCPUs, summing to 4.2 h.", "r²SCAN DFPT permittivity and Born charges with their ground state (10 atoms, 120 k-points, 429-point k-mesh for the density and further k-points of its own for the field's response): 6.6 min on 16 vCPUs (Intel Xeon).", "phonopy, phonon spectrum and thermal properties from given force constants (10 atoms): 3 s on 4 vCPUs (AMD EPYC).", "phonopy, phonon density of states from given force constants (10 atoms): 2 s on 4 vCPUs (AMD EPYC).", "phonopy, phonon dispersion from given force constants (10 atoms): 2 s on 4 vCPUs (AMD EPYC).", "Together these used 69 vCPU-hours."]}}